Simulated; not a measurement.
{"formula": "VB2", "space_group": "P6/mmm", "property": "relaxed structure and ground state", "method": {"name": "BLYP", "program": "dft", "in_general": "The crystal is relaxed with density functional theory in a plane-wave PAW code, using BLYP, a GGA functional, with spin. DFT starts from a learned potential's guess (PET-MAD or PET-OMat) where that lies near the starting structure, and from the starting structure too where the guess goes far. A few collinear magnetic orders are tried wherever a moment survives, and the relaxation keeps the starting symmetry unless such an order lowers it. All this is at 0 K, for perfectly ordered crystals, without zero-point energy, spin–orbit coupling, a Hubbard U or long-range dispersion forces."}, "values": {"volume_Å3_per_atom": 8.09, "density_g_per_cm3": 4.97, "formation_energy_eV_per_atom": -0.619, "band_gap_eV": 0.0, "magnetic_order": "none"}, "structure": {"cell": {"a": 3.007, "c": 3.098}, "sites": [["V", "1a", 0, 0, 0], ["B", "2d", "1/3", "2/3", 0.5]], "relaxed_in": "BLYP", "starting_structure": "a measured one from the Crystallography Open Database", "before_relaxation": {"space_group": "P6/mmm", "cell": {"a": 2.998, "c": 3.056}, "sites": [["V", "1a", 0, 0, 0], ["B", "2d", "1/3", "2/3", 0.5]]}}, "measured": ["Measured at 295 K: a = 2.998 Å and c = 3.056 Å (Terlan et al., Acta Crystallographica B, 2015; COD 2107290). The relaxed volume is 2.0% larger."], "notes_on_the_results": {"notes": ["Relaxed VB₂: space group P6/mmm, 3 atoms in the primitive cell, 8.09 Å³ per atom, 4.97 g/cm³", "Neighbours: V has 12 B at 2.33 Å and 8 V (6 at 3.01 and 2 at 3.10 Å). B has 3 B at 1.74 Å and 6 V at 2.33 Å.", "Formation energy: −0.619 eV per atom, from bcc V (space group Im-3m) and α-rhombohedral B (space group R-3m).", "Magnetism: no moments. No lower state came from starting with parallel or opposed spins.", "Band gap (BLYP): none, so it is a metal. The density of states at the Fermi level, averaged over about 0.1 eV, is 0.46 per eV per atom."]}, "run_times": {"this_calculation": ["BLYP single point, 9 runs: from 1 s (3 atoms, 1,584 k-points, light settings) to 7 s (6 atoms, 864 k-points, spin-polarised, light settings) on 4 vCPUs (AMD EPYC), summing to 25 s.", "BLYP relaxation, 2 runs (3 atoms): 5 s (1,764 k-points, 5 steps) and 11 s (10,164 k-points, 4 steps) on 4 vCPUs (AMD EPYC).", "BLYP single point with band energies (3 atoms, 13×13×13 k-mesh, bands at 590 k-points): 2 s on 4 vCPUs (AMD EPYC).", "Together these used 2.9 vCPU-minutes."]}}